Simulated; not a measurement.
{"formula": "ZrPd", "space_group": "Cmcm", "property": "relaxed structure and ground state", "method": {"name": "PBEsol", "program": "VASP 6.6.1", "in_general": "The crystal is relaxed with density functional theory in VASP, a plane-wave PAW code, using PBEsol, a GGA functional, with spin. DFT starts from a learned potential's guess (PET-MAD or PET-OMat) where that lies near the starting structure, and from the starting structure too where the guess goes far. A few collinear magnetic orders are tried wherever a moment survives, and the relaxation keeps the starting symmetry unless such an order lowers it. All this is at 0 K, for perfectly ordered crystals, without zero-point energy, spin–orbit coupling, a Hubbard U or long-range dispersion forces. VASP gives the energies, forces and stresses, and our own optimiser moves the atoms and the cell, with the stress corrected for the finite cutoff."}, "structure": {"cell": {"a": 3.317, "b": 10.297, "c": 4.336}, "sites": [["Zr", "4c", 0, 0.142, 0.25], ["Pd", "4c", 0, 0.4121, 0.25]], "relaxed_in": "PBEsol", "starting_structure": "a calculated one from the Materials Project", "before_relaxation": {"space_group": "Cmcm", "cell": {"a": 3.377, "b": 10.417, "c": 4.333}, "sites": [["Zr", "4c", 0, 0.1408, 0.25], ["Pd", "4c", 0, 0.4108, 0.25]]}}, "values": {"volume_Å3_per_atom": 18.52, "density_g_per_cm3": 8.86, "formation_energy_eV_per_atom": -0.674, "band_gap_eV": 0.0, "magnetic_order": "none"}, "notes_on_the_results": {"notes": ["Relaxed ZrPd: space group Cmcm, 4 atoms in the primitive cell, 18.52 Å³ per atom, 8.86 g/cm³", "Neighbours: Zr has 7 Pd (1 at 2.78, 4 at 2.79 and 2 at 2.89 Å) and 6 Zr (2 at 3.32 and 4 at 3.52 Å). Pd has 7 Zr (1 at 2.78, 4 at 2.79 and 2 at 2.89 Å) and 4 Pd (2 at 2.82 and 2 at 3.32 Å).", "Formation energy: −0.674 eV per atom, from hcp Zr (space group P6_3/mmc) and fcc Pd (space group Fm-3m, ferromagnetic in PBEsol, unlike the real metal).", "Magnetism: no moments. No lower state came from starting with parallel spins.", "Band gap (PBEsol): none, so it is a metal. The density of states at the Fermi level, averaged over about 0.1 eV, is 0.70 per eV per atom."]}, "run_times": {"this_calculation": ["VASP, PBEsol single point, 3 runs (4 atoms, light settings): from 19 s (72 k-points, spin-polarised) to 29 s (320 k-points, spin-polarised) on 16 vCPUs, summing to 69 s.", "The learned potential PET-OMat, finite-difference Hessian to precondition DFT's relaxation, 2 runs (4 atoms): 7 to 8 s each on 4 vCPUs (Intel Xeon).", "VASP, PBEsol relaxation, 2 runs (4 atoms): 73 s (270 k-points, 5 steps) and 4.3 min (1,536 k-points, 4 steps) on 16 vCPUs.", "VASP, PBEsol single point with band energies (4 atoms, 576 k-points, bands at 256 k-points): 47 s on 16 vCPUs (Intel Xeon).", "Together these used 2.0 vCPU-hours."]}}